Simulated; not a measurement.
{"formula": "CuMnP2Se6", "space_group": "C2", "property": "magnetic ground state among collinear orders", "method": {"name": "r²SCAN+rVV10", "program": "dft", "known_error": "On metals of V to Ni other than oxides and halides in our tests, it told rightly whether a magnet has a net moment or is an antiferromagnet in 82 of 96, made strong magnets' net moments 14% too large on average, and gave moments to 13 of 22 that have no magnetic order. Its competing phases and elements may have used any of our builds. Put on one zero, their energies agreed within 0.13 meV per atom in nine of ten, but about one magnetic run in fifty ended in another state."}, "notes": ["The moments are spins alone, and a site's is that within a sphere whose radius is about 0.4 of its atom's shortest bond.", "A label such as Se2 counts that element's sites, in the structure's order.", "The polarisation is averaged over about 0.1 eV.", "Without a U, r²SCAN+rVV10 can turn an insulating sulfide or selenide with moments into a metal, as r²SCAN did GaV₄S₈ in our tests, though most such metals had no gap in HSE06 either.", "r²SCAN+rVV10 can give a metal moments that are too large, or that the real one lacks, and can choose the wrong order."], "caution": "Some of these results are doubtful; see the notes after them.", "values": {"magnetic_order": "ferromagnetic", "kind_of_order_is_decided_in_this_method": true, "net_moment_μB_per_formula_unit": 4.0, "magnetisation_T": 0.21, "site_moments_μB": {"Cu": -0.23, "Mn": 4.23, "Se2": -0.04}, "spin_polarisation_at_fermi_level_percent": 100, "whole_band_gap_of_the_insulating_spin_eV": 1.35, "list_of_orders": [{"order": "parallel spins", "energy_meV_per_magnetic_atom": 0}, {"order": "spins opposed in none of the Mn–Mn pairs at 6.21 Å, none at 6.27 Å and half at 6.96 Å", "energy_meV_per_magnetic_atom": 10.5}, {"order": "spins opposed in none of the Mn–Mn pairs at 6.21 Å, all at 6.27 Å and all at 6.96 Å", "energy_meV_per_magnetic_atom": 22}, {"order": "spins opposed in none of the Mn–Mn pairs at 6.21 Å, none at 6.27 Å and all at 6.96 Å", "energy_meV_per_magnetic_atom": 23}, {"order": "spins opposed in all of the Mn–Mn pairs at 6.21 Å, half at 6.27 Å and all at 6.96 Å", "energy_meV_per_magnetic_atom": 30}]}, "structure": {"cell": {"a": 6.208, "b": 10.903, "c": 6.951, "beta": 105.96}, "sites": [["Cu", "2a", 0, 0, 0], ["Mn", "2a", 0, 0.6743, 0], ["P", "4c", 0.0552, 0.3392, 0.1659], ["Se", "4c", 0.2422, 0.8413, 0.2526], ["Se", "4c", 0.256, 0.5079, 0.2425], ["Se", "4c", 0.2524, 0.6702, 0.7497]], "relaxed_in": "r²SCAN+rVV10", "starting_structure": "a calculated one, made by putting other elements into a structure from the Materials Project or the Crystallography Open Database and relaxing it with the learned potential PET-OMat"}, "ground_state": {"method": "r²SCAN+rVV10", "program": "dft", "energy_above_hull_meV_per_atom": 3}, "notes_on_the_results": {"notes": ["By their coarse meshes of k-points, the list's energies can be several meV off.", "This is the lowest state found from 11 collinear starts. The list's distances and energies, per Mn, are from rougher runs with fewer k-points, on the structure relaxed from parallel spins. With the two compared states relaxed and with the full k-points, the best other state of short period (spins opposed in none of the pairs at 6.21 Å, all at 6.27 Å and all at 6.96 Å) lies 14.1 meV per Mn higher. An order that turns over less often, as with two layers up and two down, or unevenly, as with one spin in four, lies closer to parallel spins, at +9.0 meV per Mn with the full k-points, but isn't counted as the best other state. The list leaves out further states, from +24 up.", "It is a half-metal, with its gap in the minority spin."]}}